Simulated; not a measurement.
{"series": "H2O* + O* → 2 OH* on Rh(111)", "what_changes": "the layer that covers the face", "about": "These values are gathered from the members' own records, and the series may have further members that aren't given here. A pair of members is compared in the methods that have both. The methods disagree on it if two put it in opposite orders, each by more than any stated margin, and it's otherwise too close to tell if one is within that margin. Signs are counted likewise. A percentage is null where the mean size is within the margin. Agreement between methods doesn't show that they're right.", "quantities": [{"quantity": "the top above the reactants, in eV", "methods_and_checks": ["Plane-wave PAW DFT. rev-vdW-DF2 made the structures and vibrations, from starts that learned potentials proposed, and r²SCAN+rVV10, optB88-vdW and RPBE are single points on those structures. optB88-vdW is close kin to rev-vdW-DF2, so their agreement shows little. RPBE has no dispersion, so it binds large fragments too weakly, to the slab and to each other. A star marks what is adsorbed. Energies are electronic, with no zero-point energy unless they say so. PET-MAD ran with D3 dispersion. A covered cell keeps its whole layer, and no barrier to getting through that is counted. Against 15 barriers of small molecules on Ru, Rh, Ir and NiAl, derived from measurements (three are those of functionals that match molecular beams, one of them RPBE), the mean absolute error was 0.41 eV (46% of the mean size) in rev-vdW-DF2, 0.50 (55%) in r²SCAN+rVV10, 0.35 (39%) in optB88-vdW and 0.16 (18%) in RPBE. On average rev-vdW-DF2 put the 7 from the gas 0.56 eV (77%) too low, the 5 splittings on the surface 0.29 eV (31%) too low and the 3 recombinations 0.28 eV (22%) too high. In rev-vdW-DF2, 29 differences between them of over 0.2 eV (0.87 on average) were 58% off, and 86% had the right sign. So rev-vdW-DF2 missed our pass mark (0.2 eV and 25%, with differences under 50% off and 85% right in sign). RPBE met it. Trends between faces are barely tested. No measured case had a halogen, a precursor or a large ligand, or was on Mo or a silicide. That check is of clean faces. Among spectators only two values were checked, water's binding among O on Ru and CO's barrier to burning among O on Rh (with 0.44 of a layer, against the measured 0.5), and the mean absolute error was 0.18 eV (20% of the mean size) in rev-vdW-DF2, 0.33 (37%) in r²SCAN+rVV10, 0.18 (21%) in optB88-vdW and 0.27 (30%) in RPBE. These are too few for a pass."], "members": [{"member": "none", "rev-vdW-DF2": 0.37, "r²SCAN+rVV10": 0.37, "optB88-vdW": 0.38, "RPBE": 0.46}, {"member": "O*, 12 in the cell, or 11.9 a nm²", "note": "Its own record lists doubts. ", "rev-vdW-DF2": 0.67, "r²SCAN+rVV10": 0.77, "optB88-vdW": 0.73, "RPBE": 0.9}], "agreement": {"margin": 0.05, "all methods but RPBE": {"on_each_member's_sign": {"agree": 2, "disagree": 0}, "on_each_pair's_order": {"agree": 1, "disagree": 0}}, "all methods": {"on_each_member's_sign": {"agree": 2, "disagree": 0}, "on_each_pair's_order": {"agree": 1, "disagree": 0}}, "r²SCAN+rVV10 against rev-vdW-DF2": {"on_each_member's_sign": {"agree": 2, "disagree": 0}, "on_each_pair's_order": {"agree": 1, "disagree": 0}, "mean_difference": 0.05, "mean_absolute_difference_as_percent_of_the_mean_size": 9.6, "mean_absolute_difference_in_changes_between_members_as_percent_of_their_mean_size": 33.3}, "optB88-vdW against rev-vdW-DF2": {"on_each_member's_sign": {"agree": 2, "disagree": 0}, "on_each_pair's_order": {"agree": 1, "disagree": 0}, "mean_difference": 0.035, "mean_absolute_difference_as_percent_of_the_mean_size": 6.7, "mean_absolute_difference_in_changes_between_members_as_percent_of_their_mean_size": 16.7}, "RPBE against rev-vdW-DF2": {"on_each_member's_sign": {"agree": 2, "disagree": 0}, "on_each_pair's_order": {"agree": 1, "disagree": 0}, "mean_difference": 0.16, "mean_absolute_difference_as_percent_of_the_mean_size": 30.8, "mean_absolute_difference_in_changes_between_members_as_percent_of_their_mean_size": 46.7}}}]}